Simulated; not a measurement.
{"formula": "BaLaON", "space_group": "Pca2_1", "property": "electronic permittivity and Born charges", "method": {"name": "HSE06 perturbation theory, with the ions held, on the structure from r²SCAN", "program": "dft", "known_error": "In our tests of HSE06 on 19 crystals without moments, the electronic permittivity was typically 2% from the measured one, and at worst 35% too low."}, "notes": ["The indices and the reflectance, at normal incidence, hold well below the gap and above the vibrations, and the polarisability is by Clausius and Mossotti's relation. A single permittivity is a mean over directions, and the single index and the reflectance follow from the mean electronic permittivity. The principal indices are listed lowest first, and the birefringence is their spread.", "Tensors have x along a and y in the plane of a and b, and a Born tensor is that of the atom at its site's listed position, with a row for each direction of the field.", "The structure's stability wasn't tested in HSE06.", "The remaining notes are on the crystal's structure and ground state.", "The gap in r²SCAN is typically 20 to 30% too narrow, by our tests."], "caution": "Some of these results are doubtful; see the notes after them.", "values": {"electronic_permittivity": 4.53, "refractive_index": 2.13, "principal_refractive_indices": [2.079, 2.145, 2.162], "birefringence": 0.083, "reflectance_below_the_gap": 0.13, "electronic_polarisability_Å3_per_formula_unit": 12.1, "electronic_permittivity_tensor": [[4.6, 0, 0], [0, 4.32, 0], [0, 0, 4.67]], "born_charges_e": [{"site": "Ba", "mean": 2.59, "tensor": [[2.4, -0.11, 0.02], [0.07, 2.91, 0.02], [-0.01, 0, 2.46]]}, {"site": "La", "mean": 3.28, "tensor": [[3.55, 0.22, 0], [0.04, 2.65, -0.05], [0.04, -0.08, 3.63]]}, {"site": "O", "mean": -2.54, "tensor": [[-2.28, 0.38, 0], [0.06, -3.01, 0.04], [-0.05, 0.15, -2.35]]}, {"site": "N", "mean": -3.32, "tensor": [[-3.67, -0.52, 0], [-0.04, -2.55, -0.02], [0.05, -0.24, -3.74]]}]}, "structure": {"cell": {"a": 7.524, "b": 8.709, "c": 5.713}, "sites": [["Ba", "4a", 0.084, 0.1315, 0], ["La", "4a", 0.0858, 0.6177, -0.0078], ["O", "4a", 0.068, 0.1403, 0.5288], ["N", "4a", 0.095, 0.6073, 0.5669]], "relaxed_in": "r²SCAN", "starting_structure": "a calculated one from the Open Quantum Materials Database"}, "ground_state": {"method": "r²SCAN", "program": "dft", "energy_above_hull_meV_per_atom": 52, "magnetic_order": "none"}, "notes_on_the_results": {"notes": ["Where the gap without exact exchange is narrow or closed, as it is here, HSE06's electronic permittivity can be far off."]}, "run_times": {"this_property": ["HSE06 single point (16 atoms, 24 k-points): 24 s on 16 vCPUs (AMD EPYC).", "HSE06 DFPT permittivity and Born charges with their ground state (16 atoms, 24 k-points, further k-points of its own for the field's response): 2.2 min on 32 vCPUs (AMD EPYC).", "Together these used 78 vCPU-minutes."]}}